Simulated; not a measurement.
{"formula": "SiO2", "space_group": "Cc", "property": "orbital make-up of the electronic states", "method": {"name": "r²SCAN, with Löwdin's projections of the states", "program": "our DFT code", "known_error": "In our tests on 61 crystals, our DFT code and VASP agreed within 0.05 eV on a centre and 1 point on a share nine times in ten, but another choice of orbitals often changes a share by 10 to 60% of itself, and typically moves a centre by 0.1 eV, or by 0.3 for an early metal's d and 0.7 for a metal's p."}, "notes": ["Our DFT code projects the states on free atoms' orbitals, made orthogonal by Löwdin's method, and our own script averages over energy, so counts and shares are approximate.", "A shell's centre is the mean energy of the middle 80% of its filled states, over all its element's atoms, and its marks are the means around their 10% and 90% points. Its count includes its share of the bonds, so a formally empty shell has one too.", "What a shell has below the lowest energy that is counted, as in the 2s bands of N, O and F, is left out, so its count can be short.", "Energies are from the valence-band top, and states are counted down to −12 eV. A shell may have gaps between its marks, so its centre is a mean and needn't be a level. Weight in a distant band can pull a mark far out, and the centre too.", "The shares of the highest filled and the lowest empty state are means over any states that are degenerate with them. Those within 0.3 eV can differ, since a flatter band nearby can outweigh that state.", "The remaining notes are on the crystal's structure and ground state.", "The gap in r²SCAN is typically 20 to 30% too narrow, by our tests."], "caution": "Some of these results are doubtful; see the notes after them.", "structure": {"cell": {"a": 5.057, "b": 8.607, "c": 8.279, "beta": 91.99}, "sites": [["Si", "4a", 0, 0.1255, 0], ["Si", "4a", 0.0026, 0.2103, 0.6257], ["O", "4a", 0.2988, 0.1554, 0.0672], ["O", "4a", 0.3003, 0.2716, 0.6038], ["O", "4a", 0.4401, 0.4424, 0.0177], ["O", "4a", 0.4638, 0.3282, 0.3129]], "relaxed_in": "r²SCAN", "starting_structure": "a calculated one from the Materials Project"}, "values": {"filled_shells": {"Si 3p": {"electrons_per_atom": 0.9, "centre_eV": -4.59, "lower_mark_eV": -6.8, "upper_mark_eV": -1.8}, "O 2p": {"electrons_per_atom": 5.2, "centre_eV": -2.7, "lower_mark_eV": -6.8, "upper_mark_eV": -0.5}}, "shares_within_0.3_eV_of_the_valence_band_top_percent": {"O 2p": 98, "Si 3p": 1, "the rest": 1}, "shares_within_0.3_eV_of_the_conduction_band_bottom_percent": {"Si 3p": 6, "O 2p": 2, "the rest": 91}, "shares_of_the_highest_filled_state_percent": {"O 2p": 99, "the rest": 1}, "shares_of_the_lowest_empty_state_percent": {"O 2p": 1, "the rest": 99}}, "ground_state": {"method": "r²SCAN", "program": "our DFT code", "energy_above_hull_meV_per_atom": 8, "magnetic_order": "none"}, "notes_on_the_results": {"notes": ["The rest of the states lies in shells that aren't named, such as most elements' outer s, or in no orbital, as between the atoms. At the conduction-band bottom it is so large that the named shells are a poor description.", "The remaining notes are on the crystal's structure and ground state.", "The crystal lies 8 meV per atom above another structure of this formula, a measured one (COD 9005017) in space group P3_221."]}, "run_times": {"this_property": ["Our DFT code, r²SCAN single point with density of states (12 atoms, 108 k-points, 1,183-point k-mesh for the density of states): 40 s on 16 vCPUs (AMD EPYC)."]}}